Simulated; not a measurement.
{"series": "HCl splitting across the bonds of amorphous As₂Se₃", "what_changes": "the bond", "about": "These values are gathered from the members' own records, and the series may have further members that aren't given here. A pair of members is compared in the methods that have both. The methods disagree on it if two put it in opposite orders, each by more than any stated margin, and it's otherwise too close to tell if one is within that margin. Signs are counted likewise. A percentage is null where the mean size is within the margin. Agreement between methods doesn't show that they're right.", "quantities": [{"quantity": "the lowest top over the free gas, in eV", "methods_and_checks": ["Plane-wave PAW DFT in VASP 6.6.1, at Γ, in periodic amorphous cells with no surface, which a learned potential quenched or annealed and DFT relaxed. The learned potential PET-MAD searched the bonds, and r²SCAN+rVV10 repeated a few. The other methods are single points at its structures. A molecule H–Y splits across a bond M–X, to give M–Y and X–H. It reacts, with no second one to help it, and energies have no zero-point term. A top is a path's highest saddle, and its barrier counts from the lowest minimum found before it, inside the film. A lowest value is among the few bonds that DFT repeated, and a typical one is a mean over about three near the potential's median. Energies over the free gas include the strain of making room in a cell of fixed volume, which a surface would spare, and which can outweigh the bonds' own energies in a dense film or for a large molecule. At a metal, Y usually ends among several cations, of which M is only one and needn't be the nearest, so a film's different bonds can give much the same products. In a silicate X may have no second Si, so that the reaction there cuts no bridge between two Si. These reactions missed our thin check against measurements: the lowest energies of reaction were about 1.1 eV (530%) too low, the measured ones lay between our lowest and typical ones, and one of three orders was wrong. In small molecules all four functionals put such tops about 0.2 eV (15%) under CCSD(T)'s, so their agreement doesn't bound the error. A typical value is also unsure by about 0.2 eV (11 to 27%), from the choice of bonds. In films with a metal, a harder search moved values by up to 0.4 eV (about half their size), and a large molecule's typical ones by far more."], "members": [{"member": "As–As", "note": "The path's stretches weren't all joined by saddles' own descents, so it may have a further hump.", "r²SCAN+rVV10": 0.54, "r²SCAN": 0.83, "rev-vdW-DF2": 0.4, "PBE0-D3(BJ)": 0.56}, {"member": "As–Se", "note": "M and X stay bonded.", "r²SCAN+rVV10": 0.29, "r²SCAN": 0.59, "rev-vdW-DF2": 0.12, "PBE0-D3(BJ)": 0.29}, {"member": "Se–Se", "r²SCAN+rVV10": 0.68, "r²SCAN": 0.97, "rev-vdW-DF2": 0.43, "PBE0-D3(BJ)": 0.7}], "agreement": {"margin": 0.1, "all methods": {"on_each_member's_sign": {"agree": 3, "disagree": 0}, "on_each_pair's_order": {"agree": 2, "disagree": 0, "too_close_to_tell": 1}}, "r²SCAN against r²SCAN+rVV10": {"on_each_member's_sign": {"agree": 3, "disagree": 0}, "on_each_pair's_order": {"agree": 3, "disagree": 0}, "mean_difference": 0.293, "mean_absolute_difference_as_percent_of_the_mean_size": 58.3, "mean_absolute_difference_in_changes_between_members_as_percent_of_their_mean_size": 2.6}, "rev-vdW-DF2 against r²SCAN+rVV10": {"on_each_member's_sign": {"agree": 3, "disagree": 0}, "on_each_pair's_order": {"agree": 2, "disagree": 0, "too_close_to_tell": 1}, "mean_difference": -0.187, "mean_absolute_difference_as_percent_of_the_mean_size": 37.1, "mean_absolute_difference_in_changes_between_members_as_percent_of_their_mean_size": 28.2}, "PBE0-D3(BJ) against r²SCAN+rVV10": {"on_each_member's_sign": {"agree": 3, "disagree": 0}, "on_each_pair's_order": {"agree": 3, "disagree": 0}, "mean_difference": 0.0133, "mean_absolute_difference_as_percent_of_the_mean_size": 2.6, "mean_absolute_difference_in_changes_between_members_as_percent_of_their_mean_size": 5.1}}}, {"quantity": "the barrier at the bond with the lowest top, in eV", "methods_and_checks": ["Plane-wave PAW DFT in VASP 6.6.1, at Γ, in periodic amorphous cells with no surface, which a learned potential quenched or annealed and DFT relaxed. The learned potential PET-MAD searched the bonds, and r²SCAN+rVV10 repeated a few. The other methods are single points at its structures. A molecule H–Y splits across a bond M–X, to give M–Y and X–H. It reacts, with no second one to help it, and energies have no zero-point term. A top is a path's highest saddle, and its barrier counts from the lowest minimum found before it, inside the film. A lowest value is among the few bonds that DFT repeated, and a typical one is a mean over about three near the potential's median. Energies over the free gas include the strain of making room in a cell of fixed volume, which a surface would spare, and which can outweigh the bonds' own energies in a dense film or for a large molecule. At a metal, Y usually ends among several cations, of which M is only one and needn't be the nearest, so a film's different bonds can give much the same products. In a silicate X may have no second Si, so that the reaction there cuts no bridge between two Si. These reactions missed our thin check against measurements: the lowest energies of reaction were about 1.1 eV (530%) too low, the measured ones lay between our lowest and typical ones, and one of three orders was wrong. In small molecules all four functionals put such tops about 0.2 eV (15%) under CCSD(T)'s, so their agreement doesn't bound the error. A typical value is also unsure by about 0.2 eV (11 to 27%), from the choice of bonds. In films with a metal, a harder search moved values by up to 0.4 eV (about half their size), and a large molecule's typical ones by far more."], "members": [{"member": "As–As", "note": "The path's stretches weren't all joined by saddles' own descents, so it may have a further hump.", "r²SCAN+rVV10": 0.99, "r²SCAN": 1.0, "rev-vdW-DF2": 0.88, "PBE0-D3(BJ)": 1.11}, {"member": "As–Se", "note": "M and X stay bonded.", "r²SCAN+rVV10": 0.66, "r²SCAN": 0.67, "rev-vdW-DF2": 0.54, "PBE0-D3(BJ)": 0.72}, {"member": "Se–Se", "r²SCAN+rVV10": 0.95, "r²SCAN": 0.97, "rev-vdW-DF2": 0.71, "PBE0-D3(BJ)": 1.01}], "agreement": {"margin": 0.1, "all methods": {"on_each_member's_sign": {"agree": 3, "disagree": 0}, "on_each_pair's_order": {"agree": 2, "disagree": 0, "too_close_to_tell": 1}}, "r²SCAN against r²SCAN+rVV10": {"on_each_member's_sign": {"agree": 3, "disagree": 0}, "on_each_pair's_order": {"agree": 2, "disagree": 0, "too_close_to_tell": 1}, "mean_difference": 0.0133, "mean_absolute_difference_as_percent_of_the_mean_size": 1.5, "mean_absolute_difference_in_changes_between_members_as_percent_of_their_mean_size": 3.0}, "rev-vdW-DF2 against r²SCAN+rVV10": {"on_each_member's_sign": {"agree": 3, "disagree": 0}, "on_each_pair's_order": {"agree": 2, "disagree": 0, "too_close_to_tell": 1}, "mean_difference": -0.157, "mean_absolute_difference_as_percent_of_the_mean_size": 18.1, "mean_absolute_difference_in_changes_between_members_as_percent_of_their_mean_size": 39.4}, "PBE0-D3(BJ) against r²SCAN+rVV10": {"on_each_member's_sign": {"agree": 3, "disagree": 0}, "on_each_pair's_order": {"agree": 2, "disagree": 0, "too_close_to_tell": 1}, "mean_difference": 0.08, "mean_absolute_difference_as_percent_of_the_mean_size": 9.2, "mean_absolute_difference_in_changes_between_members_as_percent_of_their_mean_size": 18.2}}}, {"quantity": "the lowest energy of reaction, in eV", "methods_and_checks": ["Plane-wave PAW DFT in VASP 6.6.1, at Γ, in periodic amorphous cells with no surface, which a learned potential quenched or annealed and DFT relaxed. The learned potential PET-MAD searched the bonds, and r²SCAN+rVV10 repeated a few. The other methods are single points at its structures. A molecule H–Y splits across a bond M–X, to give M–Y and X–H. It reacts, with no second one to help it, and energies have no zero-point term. A top is a path's highest saddle, and its barrier counts from the lowest minimum found before it, inside the film. A lowest value is among the few bonds that DFT repeated, and a typical one is a mean over about three near the potential's median. Energies over the free gas include the strain of making room in a cell of fixed volume, which a surface would spare, and which can outweigh the bonds' own energies in a dense film or for a large molecule. At a metal, Y usually ends among several cations, of which M is only one and needn't be the nearest, so a film's different bonds can give much the same products. In a silicate X may have no second Si, so that the reaction there cuts no bridge between two Si. These reactions missed our thin check against measurements: the lowest energies of reaction were about 1.1 eV (530%) too low, the measured ones lay between our lowest and typical ones, and one of three orders was wrong. In small molecules all four functionals put such tops about 0.2 eV (15%) under CCSD(T)'s, so their agreement doesn't bound the error. A typical value is also unsure by about 0.2 eV (11 to 27%), from the choice of bonds. In films with a metal, a harder search moved values by up to 0.4 eV (about half their size), and a large molecule's typical ones by far more."], "members": [{"member": "As–As", "r²SCAN+rVV10": -0.1, "r²SCAN": 0.19, "rev-vdW-DF2": -0.16, "PBE0-D3(BJ)": -0.21}, {"member": "As–Se", "r²SCAN+rVV10": -0.27, "r²SCAN": 0.03, "rev-vdW-DF2": -0.32, "PBE0-D3(BJ)": -0.31}, {"member": "Se–Se", "r²SCAN+rVV10": 0.26, "r²SCAN": 0.53, "rev-vdW-DF2": 0.14, "PBE0-D3(BJ)": 0.21}], "agreement": {"margin": 0.1, "all methods": {"on_each_member's_sign": {"agree": 1, "disagree": 1, "too_close_to_tell": 1}, "on_each_pair's_order": {"agree": 2, "disagree": 0, "too_close_to_tell": 1}}, "r²SCAN against r²SCAN+rVV10": {"on_each_member's_sign": {"agree": 1, "disagree": 0, "too_close_to_tell": 2}, "on_each_pair's_order": {"agree": 3, "disagree": 0}, "mean_difference": 0.287, "mean_absolute_difference_as_percent_of_the_mean_size": 136.5, "mean_absolute_difference_in_changes_between_members_as_percent_of_their_mean_size": 5.7}, "rev-vdW-DF2 against r²SCAN+rVV10": {"on_each_member's_sign": {"agree": 2, "disagree": 0, "too_close_to_tell": 1}, "on_each_pair's_order": {"agree": 3, "disagree": 0}, "mean_difference": -0.0767, "mean_absolute_difference_as_percent_of_the_mean_size": 36.5, "mean_absolute_difference_in_changes_between_members_as_percent_of_their_mean_size": 13.2}, "PBE0-D3(BJ) against r²SCAN+rVV10": {"on_each_member's_sign": {"agree": 2, "disagree": 0, "too_close_to_tell": 1}, "on_each_pair's_order": {"agree": 2, "disagree": 0, "too_close_to_tell": 1}, "mean_difference": -0.0667, "mean_absolute_difference_as_percent_of_the_mean_size": 31.7, "mean_absolute_difference_in_changes_between_members_as_percent_of_their_mean_size": 13.2}}}, {"quantity": "a typical top over the free gas, in eV", "methods_and_checks": ["Plane-wave PAW DFT in VASP 6.6.1, at Γ, in periodic amorphous cells with no surface, which a learned potential quenched or annealed and DFT relaxed. The learned potential PET-MAD searched the bonds, and r²SCAN+rVV10 repeated a few. The other methods are single points at its structures. A molecule H–Y splits across a bond M–X, to give M–Y and X–H. It reacts, with no second one to help it, and energies have no zero-point term. A top is a path's highest saddle, and its barrier counts from the lowest minimum found before it, inside the film. A lowest value is among the few bonds that DFT repeated, and a typical one is a mean over about three near the potential's median. Energies over the free gas include the strain of making room in a cell of fixed volume, which a surface would spare, and which can outweigh the bonds' own energies in a dense film or for a large molecule. At a metal, Y usually ends among several cations, of which M is only one and needn't be the nearest, so a film's different bonds can give much the same products. In a silicate X may have no second Si, so that the reaction there cuts no bridge between two Si. These reactions missed our thin check against measurements: the lowest energies of reaction were about 1.1 eV (530%) too low, the measured ones lay between our lowest and typical ones, and one of three orders was wrong. In small molecules all four functionals put such tops about 0.2 eV (15%) under CCSD(T)'s, so their agreement doesn't bound the error. A typical value is also unsure by about 0.2 eV (11 to 27%), from the choice of bonds. In films with a metal, a harder search moved values by up to 0.4 eV (about half their size), and a large molecule's typical ones by far more."], "members": [{"member": "As–As", "note": "It's over 3 bonds. The potential found a path of this reaction's own at only 20 of 32 random bonds. M and X stay bonded at 1 of them.", "r²SCAN+rVV10": 1.23, "r²SCAN": 1.52, "rev-vdW-DF2": 0.97, "PBE0-D3(BJ)": 1.33}, {"member": "As–Se", "note": "It's over 3 bonds. The potential found a path of this reaction's own at only 12 of 24 random bonds. A doubt at one of them: With the gas taken from the path's start, the film relaxes to a form 0.12 eV over its first, so energies over the bare film may be too high by as much, and the barrier off by as much. A doubt at one of them: The path's stretches weren't all joined by saddles' own descents, so it may have a further hump.", "r²SCAN+rVV10": 1.01, "r²SCAN": 1.31, "rev-vdW-DF2": 0.78, "PBE0-D3(BJ)": 1.05}, {"member": "Se–Se", "note": "It's over 2 bonds. The potential found a path of this reaction's own at only 9 of 32 random bonds. A doubt at one of them: The path's stretches weren't all joined by saddles' own descents, so it may have a further hump.", "r²SCAN+rVV10": 1.21, "r²SCAN": 1.51, "rev-vdW-DF2": 0.96, "PBE0-D3(BJ)": 1.33}], "agreement": {"margin": 0.1, "all methods": {"on_each_member's_sign": {"agree": 3, "disagree": 0}, "on_each_pair's_order": {"agree": 2, "disagree": 0, "too_close_to_tell": 1}}, "r²SCAN against r²SCAN+rVV10": {"on_each_member's_sign": {"agree": 3, "disagree": 0}, "on_each_pair's_order": {"agree": 2, "disagree": 0, "too_close_to_tell": 1}, "mean_difference": 0.297, "mean_absolute_difference_as_percent_of_the_mean_size": 25.8, "mean_absolute_difference_in_changes_between_members_as_percent_of_their_mean_size": 4.5}, "rev-vdW-DF2 against r²SCAN+rVV10": {"on_each_member's_sign": {"agree": 3, "disagree": 0}, "on_each_pair's_order": {"agree": 2, "disagree": 0, "too_close_to_tell": 1}, "mean_difference": -0.247, "mean_absolute_difference_as_percent_of_the_mean_size": 21.4, "mean_absolute_difference_in_changes_between_members_as_percent_of_their_mean_size": 13.6}, "PBE0-D3(BJ) against r²SCAN+rVV10": {"on_each_member's_sign": {"agree": 3, "disagree": 0}, "on_each_pair's_order": {"agree": 2, "disagree": 0, "too_close_to_tell": 1}, "mean_difference": 0.0867, "mean_absolute_difference_as_percent_of_the_mean_size": 7.5, "mean_absolute_difference_in_changes_between_members_as_percent_of_their_mean_size": 36.4}}}, {"quantity": "a typical barrier, in eV", "methods_and_checks": ["Plane-wave PAW DFT in VASP 6.6.1, at Γ, in periodic amorphous cells with no surface, which a learned potential quenched or annealed and DFT relaxed. The learned potential PET-MAD searched the bonds, and r²SCAN+rVV10 repeated a few. The other methods are single points at its structures. A molecule H–Y splits across a bond M–X, to give M–Y and X–H. It reacts, with no second one to help it, and energies have no zero-point term. A top is a path's highest saddle, and its barrier counts from the lowest minimum found before it, inside the film. A lowest value is among the few bonds that DFT repeated, and a typical one is a mean over about three near the potential's median. Energies over the free gas include the strain of making room in a cell of fixed volume, which a surface would spare, and which can outweigh the bonds' own energies in a dense film or for a large molecule. At a metal, Y usually ends among several cations, of which M is only one and needn't be the nearest, so a film's different bonds can give much the same products. In a silicate X may have no second Si, so that the reaction there cuts no bridge between two Si. These reactions missed our thin check against measurements: the lowest energies of reaction were about 1.1 eV (530%) too low, the measured ones lay between our lowest and typical ones, and one of three orders was wrong. In small molecules all four functionals put such tops about 0.2 eV (15%) under CCSD(T)'s, so their agreement doesn't bound the error. A typical value is also unsure by about 0.2 eV (11 to 27%), from the choice of bonds. In films with a metal, a harder search moved values by up to 0.4 eV (about half their size), and a large molecule's typical ones by far more."], "members": [{"member": "As–As", "note": "It's over 3 bonds. The potential found a path of this reaction's own at only 20 of 32 random bonds. M and X stay bonded at 1 of them.", "r²SCAN+rVV10": 1.32, "r²SCAN": 1.33, "rev-vdW-DF2": 1.1, "PBE0-D3(BJ)": 1.53}, {"member": "As–Se", "note": "It's over 3 bonds. The potential found a path of this reaction's own at only 12 of 24 random bonds. A doubt at one of them: With the gas taken from the path's start, the film relaxes to a form 0.12 eV over its first, so energies over the bare film may be too high by as much, and the barrier off by as much. A doubt at one of them: The path's stretches weren't all joined by saddles' own descents, so it may have a further hump.", "r²SCAN+rVV10": 0.57, "r²SCAN": 0.58, "rev-vdW-DF2": 0.43, "PBE0-D3(BJ)": 0.7}, {"member": "Se–Se", "note": "It's over 2 bonds. The potential found a path of this reaction's own at only 9 of 32 random bonds. A doubt at one of them: The path's stretches weren't all joined by saddles' own descents, so it may have a further hump.", "r²SCAN+rVV10": 1.45, "r²SCAN": 1.46, "rev-vdW-DF2": 1.22, "PBE0-D3(BJ)": 1.62}], "agreement": {"margin": 0.1, "all methods": {"on_each_member's_sign": {"agree": 3, "disagree": 0}, "on_each_pair's_order": {"agree": 2, "disagree": 0, "too_close_to_tell": 1}}, "r²SCAN against r²SCAN+rVV10": {"on_each_member's_sign": {"agree": 3, "disagree": 0}, "on_each_pair's_order": {"agree": 3, "disagree": 0}, "mean_difference": 0.01, "mean_absolute_difference_as_percent_of_the_mean_size": 0.9, "mean_absolute_difference_in_changes_between_members_as_percent_of_their_mean_size": 0.0}, "rev-vdW-DF2 against r²SCAN+rVV10": {"on_each_member's_sign": {"agree": 3, "disagree": 0}, "on_each_pair's_order": {"agree": 3, "disagree": 0}, "mean_difference": -0.197, "mean_absolute_difference_as_percent_of_the_mean_size": 17.7, "mean_absolute_difference_in_changes_between_members_as_percent_of_their_mean_size": 10.2}, "PBE0-D3(BJ) against r²SCAN+rVV10": {"on_each_member's_sign": {"agree": 3, "disagree": 0}, "on_each_pair's_order": {"agree": 2, "disagree": 0, "too_close_to_tell": 1}, "mean_difference": 0.17, "mean_absolute_difference_as_percent_of_the_mean_size": 15.3, "mean_absolute_difference_in_changes_between_members_as_percent_of_their_mean_size": 9.1}}}, {"quantity": "a typical energy of reaction, in eV", "methods_and_checks": ["Plane-wave PAW DFT in VASP 6.6.1, at Γ, in periodic amorphous cells with no surface, which a learned potential quenched or annealed and DFT relaxed. The learned potential PET-MAD searched the bonds, and r²SCAN+rVV10 repeated a few. The other methods are single points at its structures. A molecule H–Y splits across a bond M–X, to give M–Y and X–H. It reacts, with no second one to help it, and energies have no zero-point term. A top is a path's highest saddle, and its barrier counts from the lowest minimum found before it, inside the film. A lowest value is among the few bonds that DFT repeated, and a typical one is a mean over about three near the potential's median. Energies over the free gas include the strain of making room in a cell of fixed volume, which a surface would spare, and which can outweigh the bonds' own energies in a dense film or for a large molecule. At a metal, Y usually ends among several cations, of which M is only one and needn't be the nearest, so a film's different bonds can give much the same products. In a silicate X may have no second Si, so that the reaction there cuts no bridge between two Si. These reactions missed our thin check against measurements: the lowest energies of reaction were about 1.1 eV (530%) too low, the measured ones lay between our lowest and typical ones, and one of three orders was wrong. In small molecules all four functionals put such tops about 0.2 eV (15%) under CCSD(T)'s, so their agreement doesn't bound the error. A typical value is also unsure by about 0.2 eV (11 to 27%), from the choice of bonds. In films with a metal, a harder search moved values by up to 0.4 eV (about half their size), and a large molecule's typical ones by far more."], "members": [{"member": "As–As", "note": "It's over 3 bonds. The potential found a path of this reaction's own at only 20 of 32 random bonds. M and X stay bonded at 1 of them.", "r²SCAN+rVV10": 0.28, "r²SCAN": 0.56, "rev-vdW-DF2": 0.22, "PBE0-D3(BJ)": 0.24}, {"member": "As–Se", "note": "It's over 3 bonds. The potential found a path of this reaction's own at only 12 of 24 random bonds. A doubt at one of them: With the gas taken from the path's start, the film relaxes to a form 0.12 eV over its first, so energies over the bare film may be too high by as much, and the barrier off by as much.", "r²SCAN+rVV10": 0.33, "r²SCAN": 0.62, "rev-vdW-DF2": 0.28, "PBE0-D3(BJ)": 0.21}, {"member": "Se–Se", "note": "It's over 2 bonds. The potential found a path of this reaction's own at only 9 of 32 random bonds. A rearrangement of the film's own is taken out of it.", "r²SCAN+rVV10": 0.72, "r²SCAN": 1.0, "rev-vdW-DF2": 0.66, "PBE0-D3(BJ)": 0.6}], "agreement": {"margin": 0.1, "all methods": {"on_each_member's_sign": {"agree": 3, "disagree": 0}, "on_each_pair's_order": {"agree": 2, "disagree": 0, "too_close_to_tell": 1}}, "r²SCAN against r²SCAN+rVV10": {"on_each_member's_sign": {"agree": 3, "disagree": 0}, "on_each_pair's_order": {"agree": 2, "disagree": 0, "too_close_to_tell": 1}, "mean_difference": 0.283, "mean_absolute_difference_as_percent_of_the_mean_size": 63.9, "mean_absolute_difference_in_changes_between_members_as_percent_of_their_mean_size": 2.3}, "rev-vdW-DF2 against r²SCAN+rVV10": {"on_each_member's_sign": {"agree": 3, "disagree": 0}, "on_each_pair's_order": {"agree": 2, "disagree": 0, "too_close_to_tell": 1}, "mean_difference": -0.0567, "mean_absolute_difference_as_percent_of_the_mean_size": 12.8, "mean_absolute_difference_in_changes_between_members_as_percent_of_their_mean_size": 2.3}, "PBE0-D3(BJ) against r²SCAN+rVV10": {"on_each_member's_sign": {"agree": 3, "disagree": 0}, "on_each_pair's_order": {"agree": 2, "disagree": 0, "too_close_to_tell": 1}, "mean_difference": -0.0933, "mean_absolute_difference_as_percent_of_the_mean_size": 21.1, "mean_absolute_difference_in_changes_between_members_as_percent_of_their_mean_size": 18.2}}}]}